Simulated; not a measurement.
{"material": "amorphous SiO₂/largely crystalline HfO₂ with an oxide layer of 50% Al and 50% Ra", "family": "dipole layers between amorphous silica and largely crystalline hafnia", "design": {"dopant": "Ra", "codopant": "Al", "share": 50}, "added_cations_1e14_per_cm2": {"Al": 3.63, "Ra": 3.63}, "method": "Learned potentials made this structure. NEP89 quenched the two films, and PET-MAD relaxed them, and then, with every mass set to 25 u, melted the middle of the stack at 5000 K, held it at 3200 K for 4.5 ps, cooled it to 1400 K in 9 ps and then to 100 K, and relaxed it. r²SCAN at 500 eV (PAW, Γ point, dipole correction) then relaxed it for up to 12 steps, towards 0.12 eV/Å. Atoms tagged 0 stayed where the potentials put them, and those tagged 2 moved as one body. The undoped stacks' and crystalline oxides' values were calculated beforehand in the DFT code, with the same PAW files. A threshold shift is the vacuum step of a blank, which is the same stack with a layer of HfO₂, less this stack's.", "check_against_measurements": "This method missed its check: for six elements, differences between mean shifts were 0.32 V off, where 0.25 was allowed and predicting no change gives 0.44. That supports a large change's direction, and not its size. The other quantities are unchecked. Measured with Al alone, in other stacks: +40 mV for each 10¹⁴/cm² (Suarez-Segovia et al., IEEE Electron Device Letters), and +0.12 V for 0.56 nm of its oxide (Zheng et al., IEEE Transactions on Electron Devices, 2022). No measured shift was compared for Ra.", "limits": "There is no silicon channel, gate metal or fixed charge, and the layer was put at the interface by hand. The potentials have no explicit long-range electrostatics. PET-MAD's energies favour large dipoles more than r²SCAN's do, so it probably exaggerates differences between layers. The slab's free faces can set its gap. The melt's height is fixed by an assumed volume for each oxide, which the added thickness mostly repeats.", "note": "This is one small glass. Its step scatters from glass to glass by 0.6 to 1.2 V, depending on the layer, so only the mean of many is a prediction. A state's shares are as the DFT code divides it among the atoms, and another division would give other shares.", "zero_of_the_shifts": "The blank only adds HfO₂ to HfO₂, which should shift nothing, yet its vacuum step lies 0.26 ± 0.05 V from that of the stack with no layer, for an unknown cause. So the zero of these shifts is unsure by about that much, and those from the blank were mostly more negative than the measured ones.", "threshold_shift_of_all_cells_V": {"mean": -0.494, "standard_error": 0.077, "cells": 127, "mean_from_the_stack_with_no_layer": -0.227}, "r2SCAN": {"vacuum_step_hafnia_less_silica_eV": -1.513, "slab_gap_eV": 3.478, "highest_filled_state_shares": {"Si": 0.0, "O": 0.92, "Hf": 0.05, "Ra": 0.03, "Al": 0.0}, "lowest_empty_state_shares": {"Si": 0.0, "O": 0.45, "Hf": 0.54, "Ra": 0.0, "Al": 0.0}, "threshold_shift_V": -0.103, "largest_force_left_eV_per_angstrom": 0.11, "dopants": {"Al": {"effective_coordination_number": 4.1, "oxygen_bond_angstrom": 1.789, "share_of_its_oxygens_on_Si": 0.64, "share_of_its_oxygens_on_Hf": 0.36}, "Ra": {"effective_coordination_number": 7.05, "oxygen_bond_angstrom": 2.881, "share_of_its_oxygens_on_Si": 0.26, "share_of_its_oxygens_on_Hf": 0.74}}, "Si_O_Si_bridges": 43, "oxygens_on_one_Si": 10, "O_O_bonds": 0}, "structure_from_the_learned_potentials": {"cell_angstrom": [10.5, 10.5, 29.0], "elements": "Si O Si O O O O O O Si O O O O Si Si O Si O Si O O O O Si O Si Si O O Si O O Si Si Si O O O Si O Si O O O Si Si Si Si O O O O O O O O O O O Si Si O O Si O O Si O O O O Hf O O O O O O O O O O O Hf Hf Hf O Hf O O O O O Hf Hf O O Hf O Hf O O O Hf O O O O Hf Hf O O Hf O O O O Hf Hf O O Hf Hf O O Hf O O Hf O O O Hf Hf O O O Hf O Hf O Hf O O O Ra O Ra O Ra Ra Al Al O O O O Al Al O O", "tags": "111010101100101011100001100001100000100110101101111001101110001000011100111121222112111212221112212122221211222122212111211211122111122112212222111111111111111111", "positions_angstrom": [[6.317, 9.576, 10.67], [10.238, 1.444, 10.313], [3.033, 7.459, 11.401], [9.895, 1.526, 6.026], [9.116, 9.453, 14.735], [2.95, 8.216, 5.304], [3.598, 8.148, 12.753], [3.954, 6.67, 8.729], [0.86, 2.226, 12.546], [9.878, 1.811, 11.905], [7.539, 0.433, 5.257], [5.524, 9.154, 5.229], [3.883, 6.068, 11.214], [8.316, 4.594, 7.669], [9.857, 9.459, 13.27], [4.426, 3.384, 8.552], [3.523, 1.474, 12.551], [7.18, 4.718, 8.774], [4.527, 3.443, 10.189], [0.412, 2.685, 6.569], [1.203, 8.597, 7.215], [1.874, 0.763, 8.193], [1.94, 2.366, 6.152], [7.383, 6.218, 9.469], [8.233, 5.496, 10.701], [10.326, 4.081, 6.004], [7.068, 9.426, 5.699], [8.041, 10.284, 8.299], [0.317, 2.795, 8.198], [5.637, 8.612, 9.597], [4.25, 4.488, 11.414], [9.375, 7.399, 7.249], [2.1, 6.208, 6.798], [9.219, 7.242, 5.632], [4.06, 9.236, 5.958], [2.875, 1.327, 7.003], [2.16, 2.208, 10.292], [3.12, 4.274, 8.223], [8.546, 5.795, 5.307], [2.344, 2.396, 11.901], [6.432, 8.599, 11.991], [1.636, 7.568, 6.025], [9.194, 8.226, 12.469], [5.764, 4.244, 8.198], [6.206, 2.043, 13.122], [5.092, 0.97, 12.689], [8.265, 1.59, 6.134], [4.238, 8.229, 8.955], [0.514, 6.735, 10.32], [7.714, 4.001, 10.187], [7.641, 10.113, 9.87], [0.289, 7.352, 5.099], [3.415, 0.221, 5.959], [9.815, 5.74, 10.689], [3.147, 8.514, 10.152], [9.588, 9.929, 7.963], [2.893, 3.921, 12.18], [5.457, 0.33, 11.216], [8.728, 2.865, 12.37], [7.849, 1.303, 7.713], [10.303, 8.498, 8.013], [2.657, 5.803, 8.273], [1.457, 5.904, 9.316], [7.112, 9.356, 7.331], [8.732, 4.411, 6.126], [4.313, 8.902, 7.51], [8.168, 8.371, 5.098], [0.984, 1.747, 9.256], [1.457, 7.102, 11.593], [10.482, 8.058, 9.558], [4.19, 2.051, 7.649], [7.878, 3.098, 5.633], [5.496, 3.57, 17.95], [7.484, 3.316, 17.174], [2.281, 8.457, 18.896], [0.784, 5.913, 20.275], [0.819, 4.194, 23.901], [1.487, 0.605, 19.44], [4.32, 4.195, 23.902], [0.82, 9.444, 23.902], [9.572, 1.785, 21.892], [4.143, 6.353, 20.146], [1.987, 5.474, 17.384], [7.82, 9.442, 23.901], [2.21, 8.432, 14.627], [6.043, 1.097, 19.727], [8.211, 9.716, 18.416], [4.321, 9.443, 23.902], [3.562, 8.427, 20.236], [6.071, 9.76, 22.082], [6.069, 1.787, 21.892], [9.571, 9.76, 22.081], [10.065, 8.48, 18.619], [4.754, 3.338, 16.202], [0.242, 5.79, 16.387], [2.569, 8.293, 23.472], [4.317, 7.003, 23.839], [6.196, 5.611, 17.772], [9.571, 3.043, 23.474], [7.262, 4.263, 14.482], [4.321, 5.628, 22.372], [7.822, 4.194, 23.902], [7.823, 7.001, 23.842], [4.322, 1.753, 23.849], [0.924, 9.812, 18.024], [2.57, 4.512, 22.083], [4.394, 1.674, 18.41], [5.178, 8.457, 19.111], [9.571, 4.507, 22.079], [6.071, 3.043, 23.475], [9.571, 8.292, 23.473], [1.889, 9.542, 16.274], [0.82, 7.001, 23.846], [4.322, 0.381, 22.376], [2.565, 7.039, 21.888], [7.843, 0.281, 20.242], [0.821, 1.752, 23.848], [3.953, 3.9, 19.386], [7.882, 4.945, 16.176], [2.886, 2.019, 19.717], [2.572, 1.79, 21.894], [7.843, 5.641, 20.271], [9.475, 6.823, 19.684], [2.57, 3.045, 23.477], [1.467, 3.372, 19.381], [1.407, 6.722, 14.989], [2.389, 5.156, 19.249], [6.072, 4.51, 22.084], [6.071, 7.036, 21.89], [6.194, 6.711, 19.489], [9.716, 0.373, 17.66], [9.559, 5.666, 18.08], [7.755, 7.997, 19.469], [7.822, 0.378, 22.375], [0.82, 5.63, 22.372], [8.957, 6.734, 15.746], [7.353, 8.883, 16.81], [7.82, 1.751, 23.844], [0.822, 0.38, 22.375], [4.188, 0.177, 20.359], [7.823, 5.627, 22.373], [9.574, 7.036, 21.89], [6.07, 8.293, 23.472], [2.572, 9.764, 22.085], [5.143, 10.303, 13.841], [9.777, 4.19, 15.863], [4.013, 5.101, 14.756], [0.952, 9.369, 13.414], [9.281, 2.951, 19.309], [6.798, 7.723, 14.238], [4.725, 9.98, 16.78], [8.24, 1.567, 15.274], [7.059, 3.61, 12.819], [5.201, 8.545, 13.637], [7.702, 5.84, 12.168], [9.435, 0.412, 12.634], [4.193, 8.053, 15.083], [6.792, 0.6, 17.937], [7.65, 7.502, 12.678], [8.084, 8.207, 15.425], [5.505, 4.442, 12.391], [6.572, 2.917, 19.578]]}, "structure_after_r2SCAN": {"cell_angstrom": [10.5, 10.5, 29.0], "elements": "Si O Si O O O O O O Si O O O O Si Si O Si O Si O O O O Si O Si Si O O Si O O Si Si Si O O O Si O Si O O O Si Si Si Si O O O O O O O O O O O Si Si O O Si O O Si O O O O Hf O O O O O O O O O O O Hf Hf Hf O Hf O O O O O Hf Hf O O Hf O Hf O O O Hf O O O O Hf Hf O O Hf O O O O Hf Hf O O Hf Hf O O Hf O O Hf O O O Hf Hf O O O Hf O Hf O Hf O O O Ra O Ra O Ra Ra Al Al O O O O Al Al O O", "tags": "111010101100101011100001100001100000100110101101111001101110001000011100111121222112111212221112212122221211222122212111211211122111122112212222111111111111111111", "positions_angstrom": [[6.361, 9.512, 10.674], [10.277, 1.391, 10.32], [3.103, 7.366, 11.403], [9.895, 1.526, 6.026], [9.349, 9.266, 14.733], [2.95, 8.216, 5.304], [3.712, 7.999, 12.759], [3.954, 6.67, 8.729], [0.919, 2.184, 12.545], [9.944, 1.719, 11.926], [7.539, 0.433, 5.257], [5.524, 9.154, 5.229], [3.947, 5.969, 11.189], [8.316, 4.594, 7.669], [10.058, 9.338, 13.256], [4.426, 3.384, 8.552], [3.544, 1.358, 12.53], [7.189, 4.689, 8.787], [4.557, 3.386, 10.18], [0.412, 2.685, 6.569], [1.203, 8.597, 7.215], [1.874, 0.763, 8.193], [1.94, 2.366, 6.152], [7.379, 6.177, 9.494], [8.252, 5.446, 10.712], [10.326, 4.081, 6.004], [7.068, 9.426, 5.699], [8.041, 10.284, 8.299], [0.317, 2.795, 8.198], [5.677, 8.564, 9.587], [4.337, 4.402, 11.44], [9.375, 7.399, 7.249], [2.1, 6.208, 6.798], [9.219, 7.242, 5.632], [4.06, 9.236, 5.958], [2.875, 1.327, 7.003], [2.182, 2.21, 10.285], [3.12, 4.274, 8.223], [8.546, 5.795, 5.307], [2.403, 2.338, 11.901], [6.535, 8.534, 11.982], [1.636, 7.568, 6.025], [9.363, 8.158, 12.403], [5.764, 4.244, 8.198], [6.224, 1.876, 13.181], [5.101, 0.831, 12.714], [8.265, 1.59, 6.134], [4.262, 8.22, 8.96], [0.526, 6.718, 10.319], [7.758, 3.952, 10.167], [7.665, 10.086, 9.866], [0.289, 7.352, 5.099], [3.415, 0.221, 5.959], [9.834, 5.706, 10.663], [3.204, 8.477, 10.189], [9.588, 9.929, 7.963], [2.992, 3.835, 12.224], [5.476, 0.237, 11.222], [8.752, 2.721, 12.38], [7.849, 1.303, 7.713], [10.303, 8.498, 8.013], [2.657, 5.803, 8.273], [1.445, 5.892, 9.29], [7.112, 9.356, 7.331], [8.732, 4.411, 6.126], [4.313, 8.902, 7.51], [8.168, 8.371, 5.098], [0.997, 1.748, 9.261], [1.517, 7.038, 11.569], [10.499, 8.049, 9.555], [4.19, 2.051, 7.649], [7.878, 3.098, 5.633], [5.801, 3.353, 18.001], [7.751, 3.118, 17.186], [2.692, 8.288, 18.898], [1.155, 5.724, 20.335], [1.186, 3.977, 23.967], [1.844, 0.426, 19.469], [4.687, 3.977, 23.967], [1.187, 9.226, 23.968], [9.939, 1.568, 21.958], [4.498, 6.15, 20.194], [2.23, 5.215, 17.373], [8.187, 9.225, 23.967], [2.401, 8.317, 14.647], [6.4, 0.887, 19.779], [8.542, 9.513, 18.46], [4.688, 9.225, 23.967], [3.925, 8.221, 20.281], [6.438, 9.543, 22.148], [6.436, 1.57, 21.958], [9.938, 9.542, 22.147], [10.436, 8.289, 18.731], [4.963, 3.214, 16.31], [0.46, 5.599, 16.407], [2.937, 8.075, 23.538], [4.684, 6.785, 23.905], [6.512, 5.421, 17.827], [9.938, 2.826, 23.54], [7.373, 4.116, 14.506], [4.688, 5.41, 22.437], [8.19, 3.976, 23.968], [8.19, 6.784, 23.908], [4.689, 1.536, 23.914], [1.248, 9.629, 18.076], [2.937, 4.295, 22.149], [4.74, 1.469, 18.486], [5.562, 8.27, 19.211], [9.938, 4.29, 22.145], [6.438, 2.825, 23.541], [9.938, 8.075, 23.538], [2.141, 9.413, 16.297], [1.188, 6.784, 23.911], [4.689, 0.163, 22.442], [2.932, 6.821, 21.954], [8.198, 0.056, 20.303], [1.188, 1.535, 23.913], [4.263, 3.717, 19.433], [8.079, 4.75, 16.177], [3.231, 1.83, 19.783], [2.939, 1.573, 21.959], [8.198, 5.434, 20.343], [9.827, 6.611, 19.744], [2.938, 2.827, 23.542], [1.795, 3.174, 19.459], [1.587, 6.622, 15.033], [2.689, 4.94, 19.241], [6.439, 4.293, 22.149], [6.438, 6.818, 21.956], [6.547, 6.497, 19.551], [10.042, 0.165, 17.694], [9.894, 5.482, 18.136], [8.113, 7.771, 19.498], [8.189, 0.16, 22.44], [1.187, 5.412, 22.438], [9.146, 6.545, 15.783], [7.656, 8.712, 16.854], [8.188, 1.534, 23.91], [1.189, 0.163, 22.441], [4.539, -0.038, 20.434], [8.19, 5.41, 22.438], [9.941, 6.818, 21.956], [6.438, 8.076, 23.537], [2.939, 9.547, 22.15], [5.133, 10.147, 13.837], [9.997, 4.019, 15.851], [4.103, 4.945, 14.839], [1.153, 9.26, 13.397], [9.596, 2.722, 19.291], [6.996, 7.699, 14.238], [5.013, 9.726, 16.864], [8.468, 1.329, 15.341], [7.095, 3.4, 12.898], [5.325, 8.403, 13.641], [7.762, 5.83, 12.174], [9.6, 0.306, 12.675], [4.365, 7.843, 15.073], [7.143, 0.407, 18.001], [7.8, 7.488, 12.656], [8.311, 8.038, 15.439], [5.614, 4.316, 12.387], [6.904, 2.704, 19.646]]}, "run_times": ["melt and quench of 2 cells with the learned potential PET-MAD, 64 runs (162 atoms): 1,942 to 4,843 s each on 4 vCPUs (AMD EPYC, Intel Xeon).", "r²SCAN relaxation, 128 runs (162 atoms): 213 to 3,487 s each on 16 vCPUs (AMD EPYC, Intel Xeon).", "HSE06 single point, 4 runs (162 atoms): 489 to 642 s each on 16 vCPUs (AMD EPYC)."]}